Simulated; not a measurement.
{"material": "amorphous ZrO₂ on monolayer MoTe₂", "family": "amorphous insulators on monolayer channels", "design": {"channel": "MoTe2", "host": "Zr", "guest": "Zr", "share": 0.4, "nitrogen": 0}, "what": "one periodic stack of amorphous ZrO₂ and monolayer MoTe₂, with two interfaces", "formula": "Mo12Zr45H8O94Te24", "method": "A stack is periodic, with one perfect trigonal prismatic sheet of 12 formula units between the two faces of a film of the insulator. The film was melted and quenched alone by the learned potential PET-MAD, with every mass set to 25 u, and four hydrogens on each face, which extra anions balance (two H₂O in an oxide). Restraints kept it within 21 Å, the anions apart, and each hydrogen on an anion near its face. That potential, with D3's dispersion, laid the sheet on the film and set the stack's height. Then r²SCAN+rVV10 relaxed its atoms for up to about eight steps at Γ, and r²SCAN at one other k-point lined up the sheet and the film's middle by the potentials at their atoms. The insulator's edges are medians over 6 cells of the glass alone, which PET-MAD quenched and r²SCAN relaxed. They are from PBE0 with 1/ε∞ of exact exchange, in one snapshot of PET-MAD's zero-point and 300 K vibrations. The sheet is cut from the 2H crystal, as r²SCAN+rVV10 relaxes that. Its edges are the free sheet's in HSE06, each moved as spin–orbit coupling moves r²SCAN's. The code is our DFT code, but for the crystal, the spin–orbit shifts and the glass's ε∞, which are VASP's.", "check_against_measurements": {"summary": "This method failed its check, against 20 barriers for holes by photoemission on MoS₂ and WS₂ of one or more layers. A change of insulator was 1.31 eV off (root mean square), where 0.5 was allowed and predicting no change gives 1.28. The values were 1.0 eV off, and the worst, one each of TiO₂ and ZnO, 2.5 eV. Three changes of channel on silica were 0.95 eV off, against 0.57. Six conduction edges by internal photoemission were from 0.4 eV too low to 1.4 eV too high. These figures are from before hydrogen was tethered to the anions in the melt. The channel's gap, which the barrier for electrons subtracts, is unchecked, as are the density, the permittivity and the bonds.", "properties": {}}, "caveats": ["The barriers rest on the dipoles of the film's faces, which the potential and the assumed amount of hydrogen set, and the standard errors leave that out. The potential feels no long-range field, and nothing keeps a film unpolarised. So a stack's barriers are for the film's middle, between faces whose own can differ by 2 eV. An insulator that is grown on a sheet may meet it quite differently, and its screening of the sheet's gap isn't included.", "A stack has a gap if r²SCAN gives it over 0.3 eV at its one k-point. The others are averaged in, and the mean is unsound if they are the majority.", "By our own rule, a cell is partly crystallised if its cations' strongest Bragg peak is over half a perfect crystal's. Glassy ones have 0.15 to 0.4 of it, and some lie between.", "The hybrid's gaps of these glasses can miss those of real films by about 2 eV either way. Silica's is 9.9 eV against a measured 8.9 (Afanas'ev and Stesmans, 2000).", "The quick quench leaves defects in some films, such as molecules of water, or silicon with under four anions."], "this_stack": {"electron_barrier_ev": 1.124, "hole_barrier_ev": 2.951, "r2scan_gap_at_one_k_point_ev": 1.512}, "mean_of_all_stacks": {"electron_barrier_ev": 1.382, "hole_barrier_ev": 2.693, "percent_with_a_gap": 100.0}, "partly_crystallised": false, "strongest_bragg_peak_of_the_cations": 0.261, "closest_pair_across_without_hydrogen": {"atoms": "Te–O", "angstrom": 3.05}, "hydrogens_on_no_anion": 0, "oxygens_with_two_or_more_hydrogens": 0, "quench_ps": 15.0, "structure_from_learned_potential": {"lattice_angstrom": [[12.271, 0.0, 0.0], [-6.135, 10.627, 0.0], [0.0, 0.0, 23.534]], "sites_fractional": [["Mo", 0.1802, 0.6838, 0.0727], ["Te", 0.8467, 0.3494, 0.9943], ["Te", 0.8466, 0.35, 0.1462], ["Mo", 0.3448, 0.0155, 0.0718], ["Te", 0.015, 0.6845, 0.9952], ["Te", 0.0116, 0.6826, 0.148], ["Mo", 0.1802, 0.1834, 0.0708], ["Te", 0.848, 0.8509, 0.9944], ["Te", 0.8444, 0.8488, 0.1461], ["Mo", 0.3477, 0.5192, 0.0718], ["Te", 0.0146, 0.1838, 0.9939], ["Te", 0.0138, 0.183, 0.1473], ["Mo", 0.5133, 0.8499, 0.0716], ["Te", 0.1797, 0.5183, 0.9963], ["Te", 0.1795, 0.5151, 0.1489], ["Mo", 0.5164, 0.3517, 0.0697], ["Te", 0.1795, 0.0156, 0.9951], ["Te", 0.1792, 0.0179, 0.1484], ["Mo", 0.6788, 0.684, 0.0696], ["Te", 0.3483, 0.3532, 0.9955], ["Te", 0.3514, 0.3518, 0.145], ["Mo", 0.8471, 0.0178, 0.0705], ["Te", 0.5119, 0.6831, 0.9944], ["Te", 0.5147, 0.6844, 0.1481], ["Mo", 0.6795, 0.1823, 0.0702], ["Te", 0.3458, 0.8494, 0.9955], ["Te", 0.3471, 0.8504, 0.1484], ["Mo", 0.8468, 0.5173, 0.0704], ["Te", 0.5105, 0.1817, 0.9951], ["Te", 0.513, 0.1833, 0.146], ["Mo", 0.0137, 0.8505, 0.0716], ["Te", 0.6814, 0.5177, 0.9932], ["Te", 0.6805, 0.5194, 0.1456], ["Mo", 0.0138, 0.3494, 0.0711], ["Te", 0.6791, 0.0145, 0.994], ["Te", 0.6803, 0.0177, 0.1475], ["Zr", 0.5976, 0.0094, 0.3375], ["Zr", 0.281, 0.858, 0.7544], ["O", 0.2017, 0.0344, 0.3378], ["O", 0.3549, 0.2182, 0.5103], ["O", 0.6748, 0.7214, 0.3718], ["O", 0.7377, 0.6656, 0.4849], ["O", 0.3813, 0.5955, 0.5389], ["O", 0.1894, 0.3242, 0.6228], ["O", 0.4524, 0.0117, 0.2987], ["O", 0.1013, 0.0468, 0.4761], ["Zr", 0.7838, 0.6502, 0.401], ["O", 0.874, 0.0505, 0.7039], ["O", 0.9973, 0.1711, 0.5102], ["O", 0.2572, 0.452, 0.8662], ["O", 0.0485, 0.4533, 0.3074], ["O", 0.5029, 0.503, 0.7284], ["O", 0.0078, 0.076, 0.3792], ["O", 0.1452, 0.7126, 0.5892], ["O", 0.1217, 0.5041, 0.6561], ["Zr", 0.8147, 0.9211, 0.3634], ["O", 0.5978, 0.0528, 0.5199], ["O", 0.1088, 0.0295, 0.7728], ["O", 0.6543, 0.8786, 0.6726], ["Zr", 0.3024, 0.3698, 0.6907], ["Zr", 0.0124, 0.3441, 0.5073], ["O", 0.3515, 0.9483, 0.5368], ["O", 0.7944, 0.3732, 0.6253], ["O", 0.6289, 0.7566, 0.5851], ["O", 0.9351, 0.8795, 0.707], ["O", 0.5343, 0.0707, 0.4057], ["O", 0.9981, 0.2828, 0.4157], ["O", 0.276, 0.7373, 0.4737], ["Zr", 0.6184, 0.4547, 0.7782], ["O", 0.1352, 0.7517, 0.3571], ["O", 0.6922, 0.3865, 0.2479], ["Zr", 0.2868, 0.1583, 0.8009], ["O", 0.3355, 0.0167, 0.8063], ["O", 0.5402, 0.4978, 0.841], ["Zr", 0.8152, 0.4421, 0.4629], ["O", 0.5486, 0.8317, 0.4971], ["O", 0.9027, 0.6349, 0.6275], ["Zr", 0.3946, 0.0872, 0.3556], ["O", 0.6595, 0.0836, 0.6238], ["O", 0.8636, 0.2473, 0.6978], ["O", 0.8251, 0.2937, 0.4948], ["O", 0.0234, 0.0573, 0.6289], ["O", 0.5857, 0.53, 0.5613], ["O", 0.106, 0.2615, 0.7216], ["O", 0.1351, 0.5263, 0.5469], ["Zr", 0.6958, 0.2239, 0.5639], ["Zr", 0.1214, 0.3295, 0.8035], ["O", 0.7324, 0.3616, 0.8016], ["O", 0.9073, 0.5583, 0.5343], ["O", 0.9299, 0.9725, 0.2835], ["O", 0.3867, 0.5598, 0.6501], ["O", 0.428, 0.336, 0.6373], ["O", 0.7429, 0.694, 0.6585], ["O", 0.587, 0.1224, 0.8806], ["Zr", 0.4228, 0.5494, 0.8096], ["Zr", 0.0961, 0.6803, 0.5032], ["O", 0.8889, 0.8333, 0.57], ["Zr", 0.5592, 0.6691, 0.508], ["Zr", 0.5005, 0.7049, 0.353], ["Zr", 0.4516, 0.926, 0.4653], ["O", 0.4524, 0.6109, 0.4322], ["Zr", 0.9198, 0.9819, 0.5143], ["O", 0.6851, 0.048, 0.79], ["O", 0.4177, 0.8127, 0.6011], ["O", 0.9971, 0.1577, 0.8303], ["O", 0.3009, 0.9911, 0.4308], ["O", 0.3673, 0.0074, 0.686], ["O", 0.6401, 0.3856, 0.6989], ["O", 0.5284, 0.7126, 0.753], ["Zr", 0.5631, 0.6671, 0.6755], ["Zr", 0.8975, 0.2563, 0.3451], ["O", 0.7905, 0.6059, 0.7659], ["O", 0.2856, 0.1747, 0.7042], ["Zr", 0.4735, 0.2148, 0.6826], ["Zr", 0.1055, 0.1314, 0.3079], ["O", 0.202, 0.988, 0.6], ["Zr", 0.7815, 0.6424, 0.5696], ["O", 0.0509, 0.5127, 0.4549], ["Zr", 0.0122, 0.2234, 0.6464], ["Zr", 0.0548, 0.5647, 0.3711], ["Zr", 0.5338, 0.0975, 0.8004], ["O", 0.2994, 0.3317, 0.7868], ["O", 0.1957, 0.3835, 0.4795], ["O", 0.7726, 0.8822, 0.813], ["O", 0.4809, 0.7072, 0.859], ["O", 0.6614, 0.3583, 0.5215], ["O", 0.8087, 0.9184, 0.4508], ["O", 0.4707, 0.8405, 0.387], ["Zr", 0.1205, 0.213, 0.4384], ["O", 0.791, 0.5672, 0.3205], ["Zr", 0.6886, 0.3617, 0.3323], ["Zr", 0.497, 0.336, 0.5591], ["O", 0.2253, 0.5565, 0.3794], ["Zr", 0.277, 0.5694, 0.4644], ["O", 0.0259, 0.4164, 0.7909], ["O", 0.5018, 0.266, 0.3424], ["O", 0.5291, 0.2062, 0.6009], ["Zr", 0.282, 0.6197, 0.6078], ["O", 0.785, 0.0708, 0.3666], ["O", 0.1174, 0.8362, 0.7002], ["Zr", 0.2472, 0.0295, 0.514], ["O", 0.2668, 0.1781, 0.883], ["O", 0.6895, 0.4553, 0.4116], ["Zr", 0.5924, 0.8491, 0.8102], ["O", 0.2446, 0.2947, 0.2607], ["O", 0.6369, 0.8685, 0.3117], ["O", 0.1644, 0.7029, 0.7931], ["O", 0.4815, 0.2455, 0.778], ["Zr", 0.6059, 0.9205, 0.5766], ["O", 0.9394, 0.629, 0.4272], ["O", 0.8618, 0.4002, 0.3786], ["Zr", 0.8289, 0.8988, 0.6414], ["O", 0.0998, 0.8393, 0.4838], ["Zr", 0.1305, 0.0061, 0.6792], ["Zr", 0.1068, 0.8756, 0.3957], ["O", 0.9491, 0.3113, 0.5892], ["O", 0.0267, 0.2423, 0.2945], ["O", 0.3841, 0.5683, 0.2996], ["O", 0.9266, 0.8273, 0.3776], ["Zr", 0.79, 0.3591, 0.7143], ["O", 0.4569, 0.9026, 0.7829], ["O", 0.9542, 0.5359, 0.7068], ["O", 0.807, 0.0012, 0.5762], ["Zr", 0.912, 0.699, 0.7057], ["Zr", 0.932, 0.0117, 0.7799], ["O", 0.7147, 0.2083, 0.3148], ["Zr", 0.2918, 0.8809, 0.6201], ["O", 0.2659, 0.506, 0.752], ["O", 0.2737, 0.7398, 0.6877], ["Zr", 0.1356, 0.564, 0.7405], ["O", 0.6177, 0.1702, 0.721], ["Zr", 0.977, 0.5105, 0.6142], ["Zr", 0.2065, 0.4276, 0.3158], ["O", 0.2198, 0.2969, 0.367], ["Zr", 0.7135, 0.069, 0.7045], ["H", 0.8056, 0.5982, 0.2821], ["H", 0.3323, 0.32, 0.2651], ["H", 0.8943, 0.9402, 0.2464], ["H", 0.6573, 0.3047, 0.2305], ["H", 0.2424, 0.5063, 0.8907], ["H", 0.2724, 0.2537, 0.8979], ["H", 0.6743, 0.1559, 0.89], ["H", 0.8002, 0.4004, 0.8287]]}, "structure_after_r2scan": {"lattice_angstrom": [[12.271, 0.0, 0.0], [-6.135, 10.627, 0.0], [0.0, 0.0, 23.534]], "sites_fractional": [["Mo", 0.2205, 0.7125, 0.0728], ["Te", 0.8894, 0.3806, 0.9955], ["Te", 0.8909, 0.3797, 0.1462], ["Mo", 0.3875, 0.0462, 0.072], ["Te", 0.0569, 0.714, 0.995], ["Te", 0.0548, 0.7129, 0.1496], ["Mo", 0.2217, 0.2114, 0.0709], ["Te", 0.8908, 0.8803, 0.9946], ["Te", 0.8868, 0.8798, 0.1444], ["Mo", 0.3906, 0.5506, 0.0716], ["Te", 0.0581, 0.2141, 0.9932], ["Te", 0.0552, 0.2108, 0.1469], ["Mo", 0.5569, 0.8798, 0.0712], ["Te", 0.2228, 0.5491, 0.9963], ["Te", 0.2221, 0.5448, 0.1489], ["Mo", 0.5602, 0.3831, 0.0714], ["Te", 0.222, 0.0441, 0.995], ["Te", 0.2217, 0.0472, 0.1491], ["Mo", 0.7194, 0.712, 0.0698], ["Te", 0.3912, 0.3827, 0.9961], ["Te", 0.3922, 0.3819, 0.1459], ["Mo", 0.8894, 0.0496, 0.0696], ["Te", 0.5552, 0.7141, 0.9936], ["Te", 0.5569, 0.7146, 0.1484], ["Mo", 0.7205, 0.2119, 0.0708], ["Te", 0.3875, 0.8792, 0.9957], ["Te", 0.39, 0.8798, 0.1483], ["Mo", 0.8899, 0.5496, 0.0716], ["Te", 0.5535, 0.2147, 0.9955], ["Te", 0.554, 0.2124, 0.1471], ["Mo", 0.0579, 0.8792, 0.072], ["Te", 0.7241, 0.5476, 0.9935], ["Te", 0.7236, 0.551, 0.1477], ["Mo", 0.0579, 0.3786, 0.0709], ["Te", 0.7216, 0.0464, 0.994], ["Te", 0.7233, 0.0475, 0.1476], ["Zr", 0.5911, 0.0051, 0.3387], ["Zr", 0.2694, 0.8518, 0.7542], ["O", 0.1959, 0.0303, 0.3375], ["O", 0.3432, 0.2123, 0.5097], ["O", 0.6662, 0.7178, 0.3743], ["O", 0.7259, 0.6581, 0.4856], ["O", 0.3708, 0.5888, 0.5388], ["O", 0.1762, 0.3146, 0.6218], ["O", 0.4459, 0.0055, 0.2994], ["O", 0.0909, 0.039, 0.4769], ["Zr", 0.7732, 0.6441, 0.4013], ["O", 0.8617, 0.0421, 0.7036], ["O", 0.9877, 0.1643, 0.5104], ["O", 0.2456, 0.4406, 0.8652], ["O", 0.0418, 0.4481, 0.3076], ["O", 0.491, 0.4938, 0.7277], ["O", 0.0037, 0.0697, 0.3799], ["O", 0.1307, 0.7023, 0.5892], ["O", 0.1101, 0.4948, 0.656], ["Zr", 0.808, 0.9169, 0.3636], ["O", 0.5858, 0.0457, 0.5201], ["O", 0.0953, 0.021, 0.7726], ["O", 0.6421, 0.8713, 0.6731], ["Zr", 0.2898, 0.3611, 0.6902], ["Zr", 0.0016, 0.3363, 0.5065], ["O", 0.3396, 0.94, 0.5372], ["O", 0.7821, 0.3643, 0.6257], ["O", 0.617, 0.7493, 0.5864], ["O", 0.9226, 0.87, 0.7066], ["O", 0.5251, 0.0664, 0.4062], ["O", 0.989, 0.2758, 0.4159], ["O", 0.2646, 0.7305, 0.4738], ["Zr", 0.6034, 0.4426, 0.7782], ["O", 0.1247, 0.7476, 0.3585], ["O", 0.7217, 0.3926, 0.248], ["Zr", 0.2727, 0.15, 0.8006], ["O", 0.3239, 0.01, 0.8054], ["O", 0.5274, 0.4891, 0.8399], ["Zr", 0.8051, 0.4353, 0.4627], ["O", 0.5381, 0.8252, 0.4982], ["O", 0.8898, 0.6253, 0.6282], ["Zr", 0.3883, 0.0834, 0.3545], ["O", 0.649, 0.077, 0.6235], ["O", 0.851, 0.2396, 0.6984], ["O", 0.8138, 0.2863, 0.4943], ["O", 0.0098, 0.0478, 0.628], ["O", 0.5739, 0.5232, 0.5625], ["O", 0.0932, 0.2539, 0.721], ["O", 0.124, 0.5183, 0.5466], ["Zr", 0.6844, 0.2168, 0.5636], ["Zr", 0.1081, 0.3201, 0.8034], ["O", 0.7093, 0.3376, 0.8022], ["O", 0.8965, 0.5497, 0.5348], ["O", 0.9236, 0.9691, 0.2849], ["O", 0.3737, 0.5505, 0.65], ["O", 0.4145, 0.3257, 0.6367], ["O", 0.7308, 0.6855, 0.6594], ["O", 0.5647, 0.0936, 0.8812], ["Zr", 0.4092, 0.5399, 0.8089], ["Zr", 0.0841, 0.6733, 0.5026], ["O", 0.8752, 0.8232, 0.5703], ["Zr", 0.5494, 0.6634, 0.5081], ["Zr", 0.4928, 0.7003, 0.3538], ["Zr", 0.4412, 0.9202, 0.4654], ["O", 0.443, 0.6054, 0.4331], ["Zr", 0.9104, 0.9749, 0.5157], ["O", 0.6721, 0.0408, 0.7892], ["O", 0.4048, 0.8037, 0.6011], ["O", 0.9793, 0.1485, 0.8283], ["O", 0.2932, 0.9887, 0.4311], ["O", 0.3529, 0.9984, 0.6846], ["O", 0.6261, 0.3753, 0.6982], ["O", 0.5148, 0.7038, 0.7524], ["Zr", 0.5506, 0.6581, 0.6754], ["Zr", 0.8907, 0.2528, 0.3447], ["O", 0.7792, 0.5881, 0.7655], ["O", 0.272, 0.1651, 0.7039], ["Zr", 0.4599, 0.2045, 0.6818], ["Zr", 0.1008, 0.1285, 0.3075], ["O", 0.1881, 0.9787, 0.5995], ["Zr", 0.7697, 0.6328, 0.5699], ["O", 0.0413, 0.5063, 0.4544], ["Zr", 1.0, 0.2151, 0.646], ["Zr", 0.048, 0.5608, 0.3706], ["Zr", 0.5242, 0.0926, 0.8007], ["O", 0.2873, 0.3244, 0.7839], ["O", 0.1849, 0.3774, 0.4796], ["O", 0.7554, 0.8706, 0.8101], ["O", 0.464, 0.6965, 0.8579], ["O", 0.652, 0.3541, 0.5219], ["O", 0.8023, 0.9142, 0.4513], ["O", 0.4639, 0.8366, 0.3888], ["Zr", 0.1127, 0.2064, 0.439], ["O", 0.7717, 0.5643, 0.3202], ["Zr", 0.6831, 0.3591, 0.3309], ["Zr", 0.4852, 0.3293, 0.5587], ["O", 0.217, 0.5517, 0.3796], ["Zr", 0.2665, 0.5631, 0.4649], ["O", 0.0155, 0.4096, 0.7913], ["O", 0.4959, 0.2609, 0.3377], ["O", 0.5168, 0.1983, 0.5999], ["Zr", 0.2699, 0.6105, 0.6076], ["O", 0.7797, 0.0669, 0.3664], ["O", 0.1048, 0.8278, 0.6996], ["Zr", 0.2375, 0.0231, 0.5142], ["O", 0.2549, 0.1855, 0.8803], ["O", 0.6803, 0.4481, 0.4111], ["Zr", 0.5757, 0.8396, 0.8101], ["O", 0.2395, 0.2924, 0.2611], ["O", 0.6292, 0.864, 0.3133], ["O", 0.1531, 0.6962, 0.7926], ["O", 0.4673, 0.2373, 0.777], ["Zr", 0.5933, 0.9125, 0.5777], ["O", 0.928, 0.6206, 0.4288], ["O", 0.8547, 0.3968, 0.3779], ["Zr", 0.815, 0.8893, 0.6416], ["O", 0.0916, 0.8335, 0.4828], ["Zr", 0.1173, 0.9975, 0.6785], ["Zr", 0.0991, 0.8751, 0.3953], ["O", 0.9374, 0.3042, 0.5887], ["O", 0.0207, 0.2375, 0.2957], ["O", 0.3783, 0.563, 0.3011], ["O", 0.9169, 0.8196, 0.3781], ["Zr", 0.7771, 0.3511, 0.7141], ["O", 0.4456, 0.8962, 0.78], ["O", 0.9431, 0.5265, 0.7062], ["O", 0.7946, 0.9924, 0.5764], ["Zr", 0.8997, 0.6893, 0.7062], ["Zr", 0.9169, 0.0009, 0.7797], ["O", 0.7071, 0.2027, 0.316], ["Zr", 0.2772, 0.8702, 0.6197], ["O", 0.2532, 0.4979, 0.7512], ["O", 0.2603, 0.7313, 0.6873], ["Zr", 0.1238, 0.5565, 0.7405], ["O", 0.6031, 0.1601, 0.7193], ["Zr", 0.9656, 0.5014, 0.6138], ["Zr", 0.2005, 0.4229, 0.3155], ["O", 0.2113, 0.2915, 0.3678], ["Zr", 0.701, 0.0609, 0.7045], ["H", 0.7909, 0.5941, 0.2816], ["H", 0.3281, 0.3194, 0.2634], ["H", 0.8896, 0.9385, 0.2474], ["H", 0.7119, 0.3159, 0.2319], ["H", 0.2346, 0.4936, 0.8925], ["H", 0.2785, 0.2674, 0.8956], ["H", 0.6458, 0.1147, 0.8966], ["H", 0.7753, 0.3712, 0.8305]]}, "definitions": "The barrier for holes is the channel's valence edge less the insulator's, and that for electrons is the insulator's conduction edge less the channel's. By our own rule, the glass's valence edge passes over one filled level for every 20 anions, which in oxides usually puts it 0.2 to 0.7 eV under the highest, and with nitrogen can put it further. Its conduction edge passes over up to as many empty levels that are spread over fewer than ten atoms.", "run_times": ["r²SCAN and HSE06 on the channel in our DFT code, 2 runs (3 to 12 atoms): 17 to 235 s each on 16 vCPUs (AMD EPYC, Intel Xeon).", "melt, quench and vibrations of the glass with PET-MAD, 6 runs (99 atoms): 888 to 1,535 s each on 4 vCPUs (AMD EPYC, Intel Xeon).", "r²SCAN relaxation of the glass in our DFT code, 6 runs (99 atoms): 70 to 394 s each on 16 vCPUs (AMD EPYC, Intel Xeon).", "levels of the glass in our DFT code, once with HSE06 and twice with dielectric-dependent PBE0, 6 runs (99 atoms): 195 to 486 s each on 16 vCPUs (AMD EPYC, Intel Xeon).", "melt and quench of the film with PET-MAD, 16 runs (147 atoms): 2,416 to 3,222 s each on 4 vCPUs (AMD EPYC).", "relaxation of the sheet on the film with PET-MAD and D3, 16 runs (183 atoms): 358 to 767 s each on 4 vCPUs (AMD EPYC).", "r²SCAN+rVV10 relaxation of the stack in our DFT code, 16 runs (183 atoms): 97 to 179 s each on 16 vCPUs (AMD EPYC)."]}